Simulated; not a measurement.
{"formula": "Na2BaMg(PO4)2", "space_group": "P-3m1", "property": "refractive index and optical absorption", "method": {"name": "r²SCAN by independent particles, moved to HSE06's gap, without excitons, local fields, phonons or spin–orbit coupling", "program": "dft", "known_error": "In our tests on 54 crystals with direct gaps over 1.2 eV, it missed the refractive index measured below the gap by 3% on average, while Abbe numbers were about a quarter too high, and absorption near the edge was often only half the measured."}, "notes": ["The onsets share the error of HSE06's gap. In our tests on 19 crystals other than halides to which it gave over 6 eV, HSE06 missed the measured gap, mostly an edge of absorption, by 0.65 eV on average, and was usually too narrow.", "The remaining notes are on the crystal's structure and ground state.", "A measured crystal that otherwise matches it is reported with a distortion to a lower symmetry, which the calculated one lacks.", "The gap in r²SCAN is typically 20 to 30% too narrow, by our tests."], "caution": "The crystal's structure or ground state is in some doubt; see the notes after the results.", "structure": {"cell": {"a": 5.329, "c": 6.941}, "sites": [["Na", "2d", "1/3", "2/3", 0.322], ["Ba", "1a", 0, 0, 0], ["Mg", "1b", 0, 0, 0.5], ["P", "2d", "1/3", "2/3", 0.7593], ["O", "2d", "1/3", "2/3", 0.9793], ["O", "6i", 0.1771, 0.8229, 0.6798]], "relaxed_in": "r²SCAN", "starting_structure": "a calculated one from the Materials Project"}, "values": {"refractive_index_at_long_wavelengths": 1.63, "electronic_permittivity": 2.66, "refractive_index_at_589_nm": 1.64, "refractive_index_at_589_nm_by_polarisation": {"across c": 1.64, "along c": 1.66}, "birefringence_at_long_wavelengths": 0.017, "birefringence_at_589_nm": 0.017, "abbe_number": 76, "onset_of_direct_absorption_at_1_per_μm_eV": 7.38, "onset_above_band_gap_eV": 0.5, "onset_of_direct_absorption_at_10_per_μm_eV": 8.54, "direct_absorption_at_589_nm_per_μm": 0, "efficiency_of_an_ideal_solar_cell_0.5_μm_thick_by_direct_absorption_percent": 0.0}, "ground_state": {"method": "r²SCAN", "program": "dft", "energy_above_hull_meV_per_atom": 5, "magnetic_order": "none"}, "notes_on_the_results": {"notes": ["Every transition is moved up by 1.02 eV, which makes the least direct gap 6.91 eV, as in HSE06. The band gap in HSE06 is 6.88 eV, and without phonons nothing is absorbed between the two.", "The transition across r²SCAN's least direct gap, at Γ, is forbidden or nearly so: its Kane energy 2|p|²/m is under 0.01 eV. The first transition at that point whose mean Kane energy is 1 eV or more lies 1.30 eV higher.", "Direct absorption that is under 1 per μm, but can still matter in a thick piece, begins at the least direct gap of 6.91 eV.", "Some polarisation reaches 1 per μm at 7.27 eV, and at 8.38 eV all of them do, a spread of 1.11 eV. By axis, it is first reached at 7.27 eV across c and 8.38 eV along c.", "Up to 14 eV, the mean ε₂, smoothed, has peaks of 2.0 at 9.5 eV and 3.9 at 10.7 eV.", "The remaining notes are on the crystal's structure and ground state.", "The crystal lies 5 meV per atom above another structure of this formula, a measured one (COD 1548211) in space group P-3."]}, "run_times": {"this_property": ["HSE06 single point with band energies (14 atoms, 36 k-points, bands at 3 k-points): 14 s on 16 vCPUs (AMD EPYC).", "r²SCAN single point with independent-particle optics, 2 runs (14 atoms, 108 k-points): 12 s (1 k-point for the optics, 33 empty bands) and 7.3 min (47 empty bands) on 4 vCPUs (AMD EPYC).", "Together these used 34 vCPU-minutes."]}}